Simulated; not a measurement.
{"formula": "TmPt3", "space_group": "Pm-3m", "property": "relaxed structure and ground state", "method": {"name": "OFR2", "program": "VASP 6.6.1", "in_general": "The crystal is relaxed with density functional theory in VASP, a plane-wave PAW code, using OFR2, a meta-GGA functional that takes the density's Laplacian in place of the orbitals' kinetic energy, with spin. DFT starts from a learned potential's guess (PET-MAD or PET-OMat) where that lies near the starting structure, and from the starting structure too where the guess goes far. A few collinear magnetic orders are tried wherever a moment survives, and the relaxation keeps the starting symmetry unless such an order lowers it. All this is at 0 K, for perfectly ordered crystals, without zero-point energy, spin–orbit coupling, a Hubbard U or long-range dispersion forces. VASP gives the energies, forces and stresses, and our own optimiser moves the atoms and the cell, with the stress corrected for the finite cutoff. In our tests 14 of 17 magnets with up to four atoms gave a result, for 4 to 38 core-hours each, and most larger ones hadn't after three hours on 16 CPUs. Its stress missed its energy's slope by enough to move the volumes of elemental H, Mn and Fe by 4 to 5%, and its forces on Zr were noisy by up to 0.08 eV/Å. Two elements that it doesn't take here converged in it to energies that seem too low by over 0.1 eV per atom, and a compound could do the same.", "caveats": ["Holding 4f in the core can leave false steps in formation energy against La and Lu, which keep it in the valence. We haven't measured them in OFR2. A frozen 4f shell overstates the lanthanides' contraction. In our r²SCAN tests against measured cells, insulators' volumes were typically 2% too large with Pr or Nd and 1 to 2% too small with Dy to Tm, against 0.5% too large with Y, La or Lu.", "In our tests this functional took one or more elements, which it isn't run on, to energies that seem too low by over 0.1 eV per atom. A compound could do the same.", "Our PAW files hold the 4f electrons of Tm in the core, as those of a trivalent ion, so its 4f moments and levels are left out unless a method treats that shell by name."]}, "notes": ["Tm is calculated as trivalent, with its 4f electrons held in the core, so their moment and levels are left out.", "Holding 4f in the core can leave false steps in formation energy against La and Lu, which keep it in the valence. We haven't measured them in OFR2. A frozen 4f shell overstates the lanthanides' contraction. In our r²SCAN tests against measured cells, insulators' volumes were typically 2% too large with Pr or Nd and 1 to 2% too small with Dy to Tm, against 0.5% too large with Y, La or Lu."], "values": {"volume_Å3_per_atom": 16.44, "density_g_per_cm3": 19.04, "formation_energy_eV_per_atom": -1.123, "band_gap_eV": 0.0, "magnetic_order_without_4f_moments": "none"}, "structure": {"cell": {"a": 4.037}, "sites": [["Tm", "1a", 0, 0, 0], ["Pt", "3c", 0, 0.5, 0.5]], "relaxed_in": "OFR2", "starting_structure": "a measured one from the Crystallography Open Database", "before_relaxation": {"space_group": "Pm-3m", "cell": {"a": 4.04}, "sites": [["Tm", "1a", 0, 0, 0], ["Pt", "3c", 0, 0.5, 0.5]]}}, "measured": ["Measured at an unlisted temperature: a = 4.040 Å (Erdmann and Keller, Journal of Solid State Chemistry 7, 40, 1973; COD 1523571). The relaxed volume is 0.2% smaller."], "notes_on_the_results": {"notes": ["Relaxed TmPt₃: space group Pm-3m, 4 atoms in the primitive cell, 16.44 Å³ per atom, 19.04 g/cm³", "Neighbours: Tm has 12 Pt at 2.85 Å [cuboctahedron]. Pt has 4 Tm at 2.85 Å and 8 Pt at 2.85 Å [cuboctahedron].", "Formation energy: −1.123 eV per atom, from hcp Tm (space group P6_3/mmc) and fcc Pt (space group Fm-3m).", "Magnetism: no moments. No lower state came from starting with parallel or opposed spins. Tm's 4f moment is left out, since its 4f electrons are held in the core.", "Band gap (OFR2): none, so it is a metal. The density of states at the Fermi level, averaged over about 0.1 eV, is 0.75 per eV per atom."]}, "run_times": {"this_calculation": ["VASP, OFR2 single point, 10 runs (light settings): from 37 s (4 atoms, 432 k-points) to 5.2 min (8 atoms, 216 k-points, spin-polarised) on 4 vCPUs, summing to 18 min.", "The learned potential PET-OMat, finite-difference Hessian to precondition DFT's relaxation, 2 runs (4 atoms): 9 to 11 s each on 4 vCPUs.", "VASP, OFR2 relaxation (4 atoms, 500 k-points, 3 steps): 2.2 min on 4 vCPUs (AMD EPYC).", "VASP, OFR2 relaxation (4 atoms, 13×13×13 k-mesh, 3 steps): 2.8 min on 16 vCPUs (AMD EPYC).", "VASP, OFR2 single point with band energies (4 atoms, 686 k-points, bands at 78 k-points): 96 s on 4 vCPUs (AMD EPYC).", "Together these used 2.2 vCPU-hours."]}}